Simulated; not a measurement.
{"material": "amorphous In₇₃Zn₂₇ oxide", "nominal_atomic_percent": {"In": 30.87, "O": 57.72, "Zn": 11.42}, "how_its_cells_were_made": "The learned potential PET-MAD-S 1.6 cooled 6 melts of about 97 atoms (starting temperature 3100 to 3300 K) at 69 to 210 K/ps, with its pressure corrected to DFT's, to 45% of their starting temperature, and then to 300 K in a few ps. VASP, in r²SCAN+rVV10 without spin, then relaxed each glass's atoms and volume at 0 K. Springs kept the hot anions from pairing. So fast a quench leaves more disorder than a real glass has, and the composition may really crystallise or unmix.", "cell": "Number 1 of 6. One cell's values scatter about the glass's.", "atoms_in_the_cell": {"In": 30, "O": 56, "Zn": 11}, "structure": {"method": "A learned potential's quench, last relaxed in r²SCAN+rVV10 by our DFT code.", "cubic_cell_side_angstrom": 10.91, "positions_angstrom": {"In": [[1.67, 9.55, 0.01], [1.23, 8.82, 6.75], [6.17, 3.61, 5.26], [5.36, 5.95, 10.43], [10.08, 6.98, 0.9], [4.17, 8.5, 5.15], [9.65, 7.33, 6.15], [2.74, 3.38, 3.35], [3.14, 3.52, 10.77], [9.74, 9.74, 9.2], [0.6, 0.77, 2.67], [0.12, 4.23, 8.78], [7.29, 8.48, 0.68], [5.89, 6.35, 6.99], [8.34, 5.7, 3.29], [7.01, 0.48, 10.24], [8.97, 6.58, 8.92], [9.35, 9.65, 3.79], [6.21, 0.66, 5.22], [10.55, 4.1, 5.68], [4.62, 9.12, 8.66], [5.21, 2.28, 7.86], [10.47, 0.59, 6.24], [5.72, 2.84, 1.92], [7.23, 9.59, 7.27], [10.68, 1.51, 10.61], [8.71, 2.36, 3.06], [3.83, 0.41, 0.92], [7.75, 3.81, 10.44], [3.06, 0.56, 5.36]], "O": [[7.55, 9.94, 5.18], [5.85, 0.85, 0.97], [8.86, 0.04, 7.71], [6.71, 2.09, 3.68], [0.75, 6.94, 5.53], [6.74, 5.58, 4.78], [9.03, 0.19, 10.7], [9.84, 0.87, 4.11], [1.07, 7.65, 0.34], [5.57, 4.31, 7.16], [5.36, 7.74, 0.55], [1.49, 4.45, 4.75], [6.7, 9.44, 9.57], [10.11, 5.4, 10.36], [2.59, 7.07, 2.9], [3.21, 5.65, 10.48], [7.26, 5.58, 9.54], [7.74, 9.54, 2.39], [4.81, 6.94, 8.71], [7.74, 3.58, 1.61], [4.5, 2.05, 5.81], [1.06, 3.19, 10.35], [5.51, 0.06, 7.63], [0.13, 9.6, 2.55], [2.3, 9.35, 4.98], [1.88, 1.61, 4.03], [1.51, 0.63, 0.82], [2.01, 4.45, 1.71], [10.45, 2.51, 6.96], [3.64, 2.32, 1.65], [8.78, 7.56, 4.26], [10.4, 9.5, 5.68], [5.36, 3.98, 0.15], [3.54, 2.16, 9.16], [4.71, 4.07, 3.52], [7.85, 7.47, 7.32], [2.63, 8.38, 8.16], [9.04, 8.17, 10.4], [6.86, 2.26, 9.24], [0.64, 10.76, 9.42], [4.66, 10.46, 4.43], [5.5, 8.47, 6.71], [1.66, 0.23, 6.92], [10.37, 2.35, 1.73], [8.04, 6.65, 1.5], [9.06, 4.0, 4.3], [10.51, 5.68, 2.47], [7.22, 2.12, 6.39], [3.45, 10.32, 9.97], [1.81, 5.09, 7.92], [3.97, 6.42, 5.66], [9.79, 5.33, 7.24], [10.46, 8.1, 8.04], [3.05, 9.59, 1.79], [9.42, 2.89, 9.44], [5.3, 7.73, 3.53]], "Zn": [[0.16, 4.14, 1.17], [4.23, 8.13, 1.99], [2.29, 6.31, 1.12], [6.95, 8.54, 3.9], [1.75, 8.83, 3.18], [4.89, 5.9, 3.97], [2.37, 0.7, 8.7], [2.78, 6.53, 8.77], [2.29, 5.66, 6.17], [1.03, 6.14, 3.72], [8.47, 2.12, 7.86]]}}, "density": {"method": "The volume that VASP's r²SCAN+rVV10 gave after the learned potential's quench.", "known_error": "It was 4% from the measured density (root mean square) in 45 oxide glasses and dense films.", "g_per_cm3": 6.47}, "thermal_conductivity": {"method": "Calculated by the harmonic theory of Allen and Feldman, in r²SCAN+rVV10 without spin, by our plane-wave PAW DFT code. That relaxed the cell's atoms again at its volume, to 0.003 eV/Å, and found its force constants by perturbation theory, at 500 eV and Γ. They were interpolated to 4×4×4 wavevectors, with the long-ranged forces of the Born charges. A mode's diffusivity sums its couplings to the others by the heat flux, and we gave that sum's delta function a Gaussian's standard deviation of 0.98 meV, which is four spacings of the lower half of the modes. The modes have Bose–Einstein statistics, and the structure is frozen at every temperature. Anharmonicity, the long free paths of sound waves, any electrons' heat and a film's interfaces are left out.", "known_error": "It usually reads low, and it failed its check on films. For about 55 bulk oxide glasses at room temperature, it gave a median 0.8 of the measured value, and 0.65 to 1.1 for eight in ten. About a quarter of those were measured as diffusivities, which we multiplied by our own heat capacities. For 19 oxide and nitride films the median was 0.8 too, but that range was 0.5 to 1.6, and it predicted the changes between one laboratory's films no better than assuming none. In–Zn and In–Ga–Zn oxides read 0.45 to 0.75, and no oxide of Hf or Zr could be checked. Other temperatures are nearly unchecked, and the cold values can be much lower still, as Si₃N₄'s was at 100 K.", "at_300_k_w_per_m_k": 0.764, "along_x_y_and_z_at_300_k_w_per_m_k": [0.746, 0.819, 0.726], "by_temperature_w_per_m_k": {"100 K": 0.443, "150 K": 0.573, "200 K": 0.662, "250 K": 0.722, "300 K": 0.764, "400 K": 0.813, "500 K": 0.839, "600 K": 0.854}}, "dielectric_response": {"method": "Perturbation theory in r²SCAN+rVV10 by our DFT code, on a shifted 2×2×2 mesh, with the ions' part from the harmonic modes at Γ. One soft mode can dominate that part in a cell.", "known_error": "These weren't themselves checked against measurements. In 356 oxide cells both constants were a median 2% above those of a method in VASP, whose static constant erred by about 25% against measured oxides. That one was 1.6 to 1.8 times too high for five of nine films with much La or Zr, and only 0.4 to 0.6 of the four highest measured constants, those of Nb₂O₅, SrTa₂O₆, LaLuO₃ and a bismuth borate.", "electronic_dielectric_constant": 4.53, "static_dielectric_constant": 16.1, "mean_born_charges_e": {"In": 3.21, "O": -2.13, "Zn": 2.1}}, "notes_on_the_results": {"remarks": ["2 of the 6 melts showed Bragg peaks at first, and ended amorphous only when cooled again, faster."]}, "run_times": ["r²SCAN+rVV10 relaxation, perturbation theory with a field and Allen–Feldman sums in our DFT code (97 atoms): 682 s on 16 vCPUs (AMD EPYC)."]}